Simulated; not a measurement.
{"conductor": "Ta (bcc)", "boundary": "Σ9 (221)[1-10] symmetric tilt boundary", "disorientation_deg": 38.9, "series": ["The resistance of grain boundaries in Ta (bcc): symmetric tilt about [1-10]", "The resistance of grain boundaries in Ta (bcc): the misorientation of the (114) twin, on other planes through [1-10]", "The resistance of the Σ9 (221)[1-10] symmetric tilt boundary in cubic conductors"], "method": "Landauer transmission at zero bias between two semi-infinite perfect crystals, from plane-wave PAW DFT in our DFT code, in r²SCAN, PBEsol, LAK (the meta-GGA of Lebeda, Aschebrock and Kümmel) and PBEsol+SOC (with spin–orbit coupling), all on one structure. The junction's potential comes from a slab of 175 atoms, with about 15 Å or more of each crystal, k-points that span 38 Å or more, a Gaussian smearing of 0.1 eV and no search for lower electronic states. Each crystal's potential comes from a bulk run of its own. The plane waves fade out smoothly around 330 eV in r²SCAN, 300 eV in PBEsol, 570 eV in LAK and 300 eV in PBEsol+SOC. The conductance per area, G, is averaged over the electrons' energies at 300 K, with the atoms at rest, and is summed over 211 inequivalent k-points in r²SCAN, which the program refined. With G₁ and G₂ the perfect crystals' ballistic conductances, the specific resistance is 1/G − (1/G₁ + 1/G₂)/2, a formula that takes the arriving electrons' directions to be randomised. 1 fΩ m² is 10⁻¹⁵ Ω m². In r²SCAN, PBEsol, LAK and PBEsol+SOC we left out the program's second self-consistent run, at 300 K and on refined k-points.", "structure_found_by": "The clean boundary is flat, ordered and at 0 K. 1,879 trials on interatomic potentials, ranked by the learned potential PET-MAD, proposed its forms. r²SCAN relaxed the best in a periodic bicrystal, whose boundaries are about 13 Å apart, and this is the lowest that ended soundly, or the simplest that ties with it. It was then set between two perfect crystals at r²SCAN's lattice, which were held at the offset of that bicrystal's grains, and r²SCAN relaxed the 19 Å between them again, in a slab with about 7 Å or more of each.", "tests": "On 15 ordered grain boundaries in 11 conductors, 25 Å of each crystal in the slab changed the resistance by at most 0.5%. Relaxing a region about 10 Å thicker around each of those boundaries changed its resistance by at most 2%. As a second code, SIESTA with TBtrans repeated 200 of our smaller ordered boundaries in PBEsol, on the same structures and by the same formula. Of those, 95 had a guest, and 183 were drawn at random. It gave no result on 2 more. Our DFT code's whole resistance differed from SIESTA's by a median 1.3%, and by at most 20%.", "lab_check": "This method missed its lab check. As a share of what measured polycrystals show for each boundary crossed, which is itself uncertain by up to twofold, the median resistance of clean coincidence boundaries was about 90% in Al, 20% in Cu and 20% in Ni. Against less certain measurements it was about 50% in Au and 80% in Mo. Aluminium's coherent twin resisted 9 times as much as in its one measurement, in each of two programs. Earlier studies by this method missed too, as real boundaries in bulk metals resisted more than the calculated ones.", "doubts": ["Some of these results are doubtful; see the notes after them."], "results": {"r²SCAN": {"specific_resistance_fOhm_m2": 1.05, "conductance_per_fOhm_m2": 0.6109, "perfect_crystal's_ballistic_conductance_per_fOhm_m2": 1.72, "percent_of_channels_reflected": 64.4, "program's_estimate_of_the_k_sum's_error_in_the_conductance_percent": 0.7}, "PBEsol": {"specific_resistance_fOhm_m2": 0.974, "conductance_per_fOhm_m2": 0.6491, "perfect_crystal's_ballistic_conductance_per_fOhm_m2": 1.77, "percent_of_channels_reflected": 63.3, "program's_estimate_of_the_k_sum's_error_in_the_conductance_percent": 0.7}, "LAK": {"specific_resistance_fOhm_m2": 1.18, "conductance_per_fOhm_m2": 0.5575, "perfect_crystal's_ballistic_conductance_per_fOhm_m2": 1.63, "percent_of_channels_reflected": 65.9, "program's_estimate_of_the_k_sum's_error_in_the_conductance_percent": 0.6}, "PBEsol+SOC": {"specific_resistance_fOhm_m2": 0.987, "conductance_per_fOhm_m2": 0.6424, "perfect_crystal's_ballistic_conductance_per_fOhm_m2": 1.75, "percent_of_channels_reflected": 63.4, "program's_estimate_of_the_k_sum's_error_in_the_conductance_percent": 0.8}}, "range_across_methods_as_percent_of_their_mean": 19.8, "resistivity_that_one_such_boundary_across_a_line_every_10_nm_would_add_uOhm_cm": {"r²SCAN": 10.5, "PBEsol": 9.74, "LAK": 11.8, "PBEsol+SOC": 9.87}, "copper_calculated_likewise": {"boundary": "Σ5 (210)[001] symmetric tilt boundary", "specific_resistance_fOhm_m2": {"r²SCAN": 0.142, "PBEsol": 0.14, "LAK": 0.146}, "this_boundary's_over_that": {"r²SCAN": 7.4, "PBEsol": 7.0, "LAK": 8.1}}, "the_boundary": {"about": "In r²SCAN, for the clean boundary in the periodic bicrystal. A bond joins atoms within 3.99 Å. An atom is disturbed if its neighbours lie, as a root mean square, over a tenth of the shortest bond from their places in either grain. The grains are distorted even in their middles, so the bicrystal's two boundaries interact. ", "lattice_constants_A": [3.305, 3.305, 3.305], "energy_J_m2": 1.327, "excess_volume_A3_per_A2": 0.14, "repeat's_area_A2": 65.5, "the_boundary's_plane_is": "no mirror or glide plane", "disturbed_atoms_per_nm2": 36.6, "net_bonds_missing_per_nm2": 6.1, "shortest_distances_A": {"bicrystal": {"Ta–Ta": 2.57}, "bulk": {"Ta–Ta": 2.86}}}, "its_electrons": {"method": "r²SCAN", "percent_reflected_at_0.15_eV_below_the_Fermi_level_at_it_and_0.15_eV_above": [65, 64, 65]}, "structure": {"repeat_in_the_plane_A": [[9.3474, 0.0, 0.0], [-2.3369, 7.0106, 0.0]], "lower_crystal": {"fills_the_heights_below_A": 3.972, "vectors_A": [[-4.6737, 0.0, 0.0], [-2.3369, -7.0106, 0.0], [-2.3369, -1.5579, 0.5508]], "atoms_A": [["Ta", 8.18, 2.706, 6.451]]}, "atoms_between_A": [["Ta", 1.172, 1.93, 4.239], ["Ta", 5.844, 1.932, 4.235], ["Ta", 8.182, 0.379, 4.798], ["Ta", 3.51, 0.385, 4.798], ["Ta", 3.508, 5.818, 5.332], ["Ta", -1.165, 5.83, 5.336], ["Ta", 1.171, 4.264, 5.908], ["Ta", 5.848, 4.262, 5.89], ["Ta", 8.184, 2.706, 6.455], ["Ta", 3.509, 2.701, 6.466], ["Ta", 5.851, 1.133, 7.036], ["Ta", 1.171, 1.153, 7.061], ["Ta", 5.849, 6.622, 7.524], ["Ta", 1.173, 6.631, 7.535], ["Ta", 3.492, 5.083, 8.038], ["Ta", -1.144, 5.09, 8.042], ["Ta", 5.837, 3.447, 8.62], ["Ta", 1.182, 3.476, 8.649], ["Ta", 8.179, 1.946, 9.15], ["Ta", 3.512, 1.906, 9.201], ["Ta", 5.872, 0.386, 10.043], ["Ta", 1.157, 0.438, 10.071], ["Ta", 5.865, 5.784, 10.137], ["Ta", 1.169, 5.803, 10.202], ["Ta", 3.608, 4.244, 10.694], ["Ta", -1.247, 4.23, 10.7], ["Ta", 5.824, 2.938, 11.523], ["Ta", 1.192, 3.268, 11.707], ["Ta", 8.248, 1.221, 11.775], ["Ta", 3.484, 1.163, 11.89], ["Ta", -0.32, 5.831, 12.646], ["Ta", 2.603, 5.796, 12.66], ["Ta", 5.82, 5.688, 12.834], ["Ta", 6.0, 1.162, 13.589], ["Ta", 1.063, 1.266, 13.614], ["Ta", 8.122, 3.18, 13.766], ["Ta", 3.535, 3.127, 13.783], ["Ta", 1.147, 4.338, 14.636], ["Ta", 5.836, 4.137, 14.886], ["Ta", 3.497, 0.346, 15.008], ["Ta", -1.272, 5.845, 15.223], ["Ta", 3.583, 5.829, 15.229], ["Ta", 8.185, 0.505, 15.53], ["Ta", 1.18, 1.976, 16.247], ["Ta", 5.821, 1.879, 16.295], ["Ta", 3.478, 3.508, 16.768], ["Ta", -1.146, 3.522, 16.809], ["Ta", 1.163, 5.156, 17.329], ["Ta", 5.844, 5.119, 17.446], ["Ta", -1.181, 6.662, 17.901], ["Ta", 3.524, 6.647, 17.916], ["Ta", 3.504, 1.179, 18.386], ["Ta", 8.186, 1.204, 18.422], ["Ta", 1.178, 2.762, 18.944], ["Ta", 5.84, 2.738, 19.001], ["Ta", 3.502, 4.298, 19.526], ["Ta", -1.159, 4.313, 19.532], ["Ta", 1.174, 5.875, 20.08], ["Ta", 5.845, 5.864, 20.119], ["Ta", 5.839, 0.425, 20.629], ["Ta", 1.18, 0.419, 20.62], ["Ta", 8.189, 1.968, 21.19], ["Ta", 3.503, 1.967, 21.177], ["Ta", 1.175, 3.533, 21.727], ["Ta", 5.842, 3.519, 21.751], ["Ta", 3.504, 5.085, 22.286], ["Ta", -1.166, 5.086, 22.287]], "upper_crystal": {"fills_the_heights_above_A": 22.564, "vectors_A": [[4.6737, 0.0, 0.0], [2.3369, 7.0106, 0.0], [2.3369, 1.5579, 0.5508]], "atoms_A": [["Ta", -1.169, 4.305, 19.535]]}}, "notes_on_the_results": {"doubts": ["In the transmission's longer slab r²SCAN leaves a force of 0.12 eV/Å on a relaxed atom."]}, "run_times": ["r²SCAN relaxation between two leads, in our DFT code (119 atoms): 578 s on 32 vCPUs (AMD EPYC 9755).", "r²SCAN transmission in our DFT code (175 atoms): 306 s on one H100.", "PBEsol transmission in our DFT code (175 atoms): 241 s on one H100.", "LAK transmission in our DFT code (175 atoms): 349 s on one H100.", "PBEsol+SOC transmission in our DFT code (175 atoms): 1,695 s on one H100."]}